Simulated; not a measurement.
{"formula": "CuSbSe2", "space_group": "Pnma", "property": "point defect", "of": {"defect": "Se vacancy", "site": ["Se", "4c", 0.1213, 0.25, 0.3236]}, "method": {"name": "r²SCAN+rVV10 supercell at one k-point, searched from several starting structures in PBEsol, corrected for its size, and set against HSE06's band edges", "program": "VASP 6.6.1, with our DFT code for the band edges and the permittivity, and pydefect 0.10.1 for the correction", "known_error": "Seven anion vacancies' levels were 0.6 eV from measured ones on average; formation energies were 0.5 eV off for Schottky and Frenkel pairs, nearly all in halides, and a like calculation of neutral oxygen vacancies was 0.8 eV off."}, "notes": ["The remaining notes are on the crystal's structure and ground state.", "r²SCAN+rVV10 puts Cu's and Ag's filled d levels too high, so such a compound's gap is typically 0.6 to 1.1 eV too narrow, and can close."], "caution": "Some of these results are doubtful; see the notes after them.", "values": {"host_band_gap_eV": 1.21, "stable_charges": [2, 0], "further_charges_may_be_stable": true, "transition_levels": [{"charges": "+2/0", "above_valence_band_eV": 0.45, "below_conduction_band_eV": 0.76}], "formation_energy_with_fermi_level_at_valence_band_top_eV": {"+2": 0.8, "+1": 1.7, "0": 1.7}, "formation_energy_with_fermi_level_in_mid_gap_eV": 1.7, "growth_for_these_energies": {"favours_the_defect": "most", "chemical_potentials_from_elements_at_0_K_eV": {"Se": -0.49}, "in_equilibrium_with": ["elemental Cu", "elemental Sb"]}, "opposite_growth": {"chemical_potentials_from_elements_at_0_K_eV": {"Se": -0.25}, "in_equilibrium_with": ["solid Cu₃Se₂ from the Materials Project", "solid Sb₂Se₃ from the Materials Project"], "adds_to_formation_energy_eV": 0.24}, "capture_of_a_carrier": {"charge_before": 1, "captures": "hole", "zero_phonon_line_eV": 0.9, "relaxation_energy_eV": 0.23, "mean_phonon_energy_meV": 7, "huang_rhys_factor": 34.0, "classical_barrier_to_nonradiative_capture_eV": 0.5, "emission_peak_if_radiative_eV": 0.67, "emission_width_at_300_K_eV": 0.26}}, "structure": {"cell": {"a": 6.347, "b": 3.969, "c": 14.923}, "sites": [["Cu", "4c", 0.2462, 0.25, 0.1716], ["Sb", "4c", 0.2749, 0.25, 0.9404], ["Se", "4c", 0.1213, 0.25, 0.3236], ["Se", "4c", 0.3756, 0.25, 0.5972]], "relaxed_in": "r²SCAN+rVV10", "starting_structure": "a calculated one from the Materials Project"}, "ground_state": {"method": "r²SCAN+rVV10", "program": "our DFT code", "energy_above_hull_meV_per_atom": 0, "magnetic_order": "none"}, "notes_on_the_results": {"notes": ["Charges from +2 to 0 were calculated, in a supercell of 64 atoms whose images lie 10.2 Å apart. There, at one mean-value k-point, away from Γ, VASP relaxed eight defect structures with PBEsol, and then, with r²SCAN+rVV10, the best at each charge that the defect held. A relaxation stops, often at its first step in the second functional, once it is predicted to gain under 4 meV more in the first or 8 meV in the second, and that gain is counted. One that runs out of steps may have up to 50 meV left. The size correction (after Kumagai and Oba) uses a static permittivity of 16 to 55 by axis. Of two sites it is on the one that is lowest at a charge of +2, by 0.17 eV in PBEsol. Its other charges were started only there, and on another site its levels may differ.", "Aligned by the mean electrostatic potential, HSE06's valence-band top lies 0.41 eV below r²SCAN+rVV10's, and its conduction-band bottom 0.09 eV above r²SCAN+rVV10's, whose gap is 0.70 eV with the supercell's settings. These values leave out spin–orbit coupling, which narrows the ground state's gap by 0.04 eV. Unless it is said below, a deep level stays put while those edges move, so its depth changes by that edge's shift.", "The level (+2/0) takes more than one electron at once (negative U), and there the charge +1 lies 0.45 eV higher.", "At a charge of +2, its 2 nearest Cu (at first 2.39 Å away) move by 0.5 to 0.9 Å outwards, and its 2 nearest Sb (at first 2.72 Å away) move about 0.3 Å outwards. At a charge of 0, its 2 nearest Cu (at first 2.39 Å away) move by 0.6 to 0.9 Å outwards, and its 2 nearest Sb (at first 2.72 Å away) move about 0.35 Å inwards.", "At a charge of +1 the defect can capture a hole from the valence-band top, which frees 0.90 eV. The atoms then move, by 11.1 amu^½ Å in mass-weighted distance, and give 0.23 eV to phonons, so the emission peaks at 0.67 eV. Of that relaxation, 0.04 eV is the correction for the cell's size, mostly for the ions' polarisation beyond it. The motion and its forces are only those within the cell. By the forces that set off that motion, the phonons' mean energy is 7 meV, and so the Huang–Rhys factor is 34. That makes the band 0.09 eV wide at half its height in the cold, and 0.26 eV at 300 K. The two states' parabolas cross 0.50 eV up, which is the classical barrier to capture without light. Any error in HSE06's gap passes into these energies. This capture is at the level (+2/+1), 0.90 eV above the valence-band top and 0.31 eV below the conduction-band bottom. That isn't among the levels above, since the state at a charge of +1 misses being stable by 0.45 eV where it comes nearest. In that state, with one unpaired electron and 36% of the atoms' spin on two Sb, three Cu and two Se, its 2 nearest Cu (at first 2.39 Å away) move by 0.6 to 0.9 Å outwards, and its 2 nearest Sb (at first 2.72 Å away) move about 0.25 Å inwards. Stiff modes rule the phonons' mean energy, so the Huang–Rhys factor is a lower bound. In our tests in GaN, this method's emission peaks were 0.15 to 0.9 eV too low.", "No run was made at a negative charge, since the search stops where PBEsol shows no level of the defect's own for more electrons, so such a state isn't ruled out. Not every starting structure settled in the search for a distortion that traps an electron at a charge of +2, so a lower state at a charge of +1 may have been missed.", "With the Fermi level at the conduction-band bottom, Sb on Se's site and a distant vacancy of Sb together cost 2.5 eV less, so there this vacancy may turn into such a pair."]}, "run_times": {"this_property": ["Our DFT code, r²SCAN single point, 2 runs (16 atoms): 11 s (24 k-points) and 31 s (112 k-points) on 4 vCPUs (AMD EPYC).", "Our DFT code, r²SCAN single point with band energies, 3 runs (16 atoms, 72 k-points): from 9 s (bands at 32 k-points) to 17 s (bands at 95 k-points) on 16 vCPUs (AMD EPYC), summing to 36 s.", "Our DFT code, r²SCAN single point with band energies, 2 runs (16 atoms): 22 s (72 k-points, bands at 6 k-points) and 24 s (64 k-points, bands at 4 k-points) on 4 vCPUs (AMD EPYC).", "Our DFT code, HSE06 single point with band energies (16 atoms, 64 k-points, bands at 3 k-points): 3.3 min on 32 vCPUs (AMD EPYC).", "Our DFT code, HSE06 single point (16 atoms, 64 k-points): 2.2 min on 32 vCPUs (AMD EPYC).", "Our DFT code, r²SCAN DFPT Γ-point phonons, permittivity and Born charges with their ground state (16 atoms, 72 k-points, 200-point k-mesh for the density and further k-points of its own for the field's response): 6.0 min on 16 vCPUs (AMD EPYC).", "pydefect, finite-size charge corrections, 9 runs: 2 to 4 s each on 4 vCPUs, summing to 23 s.", "Its runs, timed or not, include those on the perfect crystal, and any on an element, but not those behind its hull of competing phases."]}}